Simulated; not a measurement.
{"formula": "ScRuGa", "space_group": "Imma", "property": "surface energy and work function", "of": {"face": "(1 0 1)", "termination": "half a plane of Ga, with Sc at 0.58 Å beneath it as cut"}, "method": {"name": "r²SCAN on a slab", "program": "dft", "known_error": "In our r²SCAN tests on four faces of Fe and Ni, work functions were 0.25 to 1.0 eV too low, and Fe's mean surface energy matched measurement; other magnets' are untested."}, "notes": ["The slab was started in the crystal's magnetic order, and no other was tried at the face.", "The surface stress is rough: in our test on one face of a metal, it went from 0.8 to 1.9 N/m with the mesh and the thickness.", "The moments are sizes, for each element's outermost atoms, however deep those lie. Each is within a sphere whose radius is about 0.4 of its atom's shortest bond, so a change in that bond at the face changes the value by that alone.", "The cut leaves half of one plane on each side, and a face that ends in a whole plane can have very different values.", "The cut breaks 21.2 Sc–Ga (2.99 to 3.12 Å), 16.9 Sc–Ru (3.10 Å), 12.7 Sc–Sc (3.02 to 3.34 Å), 8.5 Ru–Ga (2.56 Å) and 4.2 Ga–Ga (2.61 Å) bonds per nm², for the two new faces together.", "The slab is bare and stoichiometric. A learned potential (PET-OMat) chose its cut and starting positions, from which r²SCAN relaxed it. A reconstruction may have been missed, and no other thickness was tried."], "caution": "The crystal's structure or ground state is in some doubt; see the notes after the results.", "structure": {"cell": {"a": 5.212, "b": 5.469, "c": 6.896}, "sites": [["Sc", "4e", 0, 0.25, 0.6395], ["Ru", "4a", 0, 0, 0], ["Ga", "4c", 0.25, 0.25, 0.25]], "relaxed_in": "r²SCAN", "starting_structure": "a calculated one from the Alexandria database", "slab": {"atoms": 48, "thickness_A": 16.6, "surface_cell": {"a": 5.11, "b": 9.27, "gamma": 94.5}}}, "values": {"surface_energy_J_per_m2": 1.6, "work_function_eV": 3.48, "tensile_surface_stress_averaged_over_directions_N_per_m": 1.8, "outer_atoms_move_out_from_slab_middle_A": {"Ga": -0.05}, "moment_within_spheres_of_topmost_atoms_μB": {"Ru": 0.12}, "their_moment_within_spheres_in_the_crystal_μB": {"Ru": 0.31}}, "ground_state": {"method": "r²SCAN", "program": "dft", "energy_above_hull_meV_per_atom": 37, "magnetic_order": "antiferromagnetic", "kind_of_order_is_decided_in_this_method": false}, "notes_on_the_results": {"notes": ["Another cut of this face gives 1.62 J/m², as the mean of its two sides.", "The remaining notes are on the crystal's structure and ground state.", "The crystal lies 37 meV per atom above another structure of this formula, one built by analogy with a form of ScRuSi, in space group P-62m.", "The magnetic order is undecided, since the lowest states are too close to rank with confidence. DFT often gives a metal weak moments that the real one lacks, so this one's may not be real.", "The ground state leaves out spin–orbit coupling, which is strong on Ru, and can change or remove the moments, and with them the order and any gap."]}, "run_times": {"this_property": ["The learned potential PET-OMat, first guess at the structure, which DFT may not use (12 atoms): 8 s on 4 vCPUs (Intel Xeon).", "The learned potential PET-OMat, screening and relaxations of candidate slabs, 3 runs (at most 96 atoms): from 53 s (1 face) to 3.3 min (12 faces) on 16 vCPUs, summing to 5.4 min.", "r²SCAN relaxation in a fixed cell, 6 runs (spin-polarised, cell with vacuum): from 2.7 min (24 atoms, 64 k-points, 5 steps) to 23 min (72 atoms, 20 k-points, 6 steps) on 16 vCPUs (Intel Xeon), summing to 65 min.", "r²SCAN single point, 10 runs (spin-polarised): from 38 s (12 atoms, 968 k-points) to 11 min (48 atoms, 66 k-points, cell with vacuum) on 16 vCPUs (Intel Xeon), summing to 52 min.", "r²SCAN single point (72 atoms, 42 k-points, spin-polarised, cell with vacuum): 11 min on 32 vCPUs (Intel Xeon).", "Together these used 39 vCPU-hours.", "These runs were for 6 cuts of its faces together."]}}